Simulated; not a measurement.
{"material": "amorphous Nb₀.₉Y₀.₁O₂.₄ on InAs", "family": "amorphous insulators on silicon, germanium and other cubic channels", "design": {"channel": "InAs", "host": "Nb", "guest": "Y", "share": 0.1, "nitrogen": 0}, "what": "one periodic stack of amorphous Nb₀.₉Y₀.₁O₂.₄ and InAs(001), with two interfaces", "formula": "In48Nb38Y4As40O113", "method": "A stack is periodic, with two abrupt interfaces on InAs(001), and has no native oxide, interlayer, hydrogen or fixed charge. Both of the channel's faces end in In. The insulator has just enough extra anions to take the electrons of the faces' cut bonds. The insulator was melted and quenched between the faces by the learned potential PET-MAD, with every mass set to 25 u, under restraints that keep the channel whole, its back bonds free of anions, the anions apart and the film unpolarised. Then r²SCAN relaxed it for up to about eight steps at one k-point, with the channel's inner planes held, and lined up the two sides by the potentials at their atoms. The insulator's edges are medians over 6 cells of the glass alone, which PET-MAD quenched and r²SCAN relaxed. They are from PBE0 with 1/ε∞ of exact exchange, in one snapshot of PET-MAD's zero-point and 300 K vibrations. The channel's edges are HSE06's at r²SCAN's lattice, with the valence edge raised as spin–orbit coupling raises r²SCAN's. The code is our DFT code, but for the channel's lattice and spin–orbit shift and the glass's ε∞, which are VASP's.", "check_against_measurements": {"summary": "This method failed its check, against internal photoemission from one group on 12 channels and photoemission from seven groups on silicon. Between channels, a change in the insulator's conduction edge over the channel's valence edge was 0.68 eV off (root mean square), where 0.5 was allowed and predicting no change gives 0.70. A change of insulator was 0.69 eV off for electrons, against 0.64, and 0.87 for holes, against 0.92. Without silica, both were about twice as far off as predicting no change. Against internal photoemission, the conduction edges of insulators other than silica lay 0.5 eV too low on silicon, on average, and 0.5 eV too high on germanium. Barriers for holes were 0.7 eV too high on average, and Al₂O₃'s and HfO₂'s on silicon 0.9 to 2.3 eV too high. Nine of the alloy channels weren't compared, SiGe among them. The channel's gap, which the barrier for electrons subtracts, is unchecked, as are the density, the permittivity and the bonds.", "properties": {}}, "caveats": ["The potential feels no long-range field, and it sets where the ions near the interface end up, and so the interface's dipole. Melting eight pairs again in r²SCAN moved their mean barriers by up to 0.7 eV, and the standard errors leave that out.", "A stack has a gap if r²SCAN gives it over 0.3 eV at its one k-point. The others are averaged in, and the mean is unsound if they are the majority.", "By our own rule, a cell is partly crystallised if its cations' strongest Bragg peak is over half a perfect crystal's. Glassy ones have 0.15 to 0.4 of it, and some lie between.", "The hybrid's gaps of these glasses can miss those of real films by about 2 eV either way. Silica's is 9.9 eV against a measured 8.9 (Afanas'ev and Stesmans, 2000)."], "this_stack": {"electron_barrier_ev": 2.226, "hole_barrier_ev": 3.051, "r2scan_gap_at_one_k_point_ev": 1.245}, "mean_of_all_stacks": {"electron_barrier_ev": 2.143, "hole_barrier_ev": 3.132, "percent_with_a_gap": 100.0}, "partly_crystallised": false, "strongest_bragg_peak_of_the_cations": 0.306, "mean_atom_of_the_channel_faces": {"bonds_to_insulator_anions": 2.625, "bonds_to_insulator_cations": 0.188, "bonds_along_the_face": 0.0, "share_with_under_four_bonds": 0.0}, "largest_force_left_ev_angstrom": 0.176, "quench_ps": 13.8, "structure_from_learned_potential": {"lattice_angstrom": [[12.219, 0.0, 0.0], [0.0, 12.219, 0.0], [0.0, 0.0, 41.432]], "sites_fractional": [["In", 0.0342, 0.0343, 0.3641], ["In", 0.2503, 0.2543, 0.3645], ["In", 0.991, 0.5036, 0.3732], ["In", 0.2396, 0.7391, 0.3715], ["In", 0.5204, 0.9694, 0.3816], ["In", 0.7694, 0.2688, 0.371], ["In", 0.4827, 0.4908, 0.363], ["In", 0.7718, 0.7869, 0.3649], ["As", 0.1198, 0.3834, 0.3297], ["As", 0.3846, 0.1115, 0.337], ["As", 0.1334, 0.8771, 0.3321], ["As", 0.3768, 0.6386, 0.3301], ["As", 0.6297, 0.3735, 0.3319], ["As", 0.8764, 0.1325, 0.3304], ["As", 0.6239, 0.8862, 0.3313], ["As", 0.8776, 0.6313, 0.333], ["In", 0.0037, 0.2551, 0.2937], ["In", 0.2583, 0.0052, 0.2953], ["In", 0.003, 0.7522, 0.295], ["In", 0.2511, 0.5022, 0.2946], ["In", 0.4978, 0.2431, 0.2964], ["In", 0.7549, 0.0073, 0.2938], ["In", 0.5043, 0.7553, 0.2936], ["In", 0.7525, 0.5041, 0.2953], ["As", 0.125, 0.125, 0.258], ["As", 0.375, 0.375, 0.258], ["As", 0.125, 0.625, 0.258], ["As", 0.375, 0.875, 0.258], ["As", 0.625, 0.125, 0.258], ["As", 0.875, 0.375, 0.258], ["As", 0.625, 0.625, 0.258], ["As", 0.875, 0.875, 0.258], ["In", 0.0, 0.0, 0.2212], ["In", 0.25, 0.25, 0.2212], ["In", 0.0, 0.5, 0.2212], ["In", 0.25, 0.75, 0.2212], ["In", 0.5, 0.0, 0.2212], ["In", 0.75, 0.25, 0.2212], ["In", 0.5, 0.5, 0.2212], ["In", 0.75, 0.75, 0.2212], ["As", 0.125, 0.375, 0.1843], ["As", 0.375, 0.125, 0.1843], ["As", 0.125, 0.875, 0.1843], ["As", 0.375, 0.625, 0.1843], ["As", 0.625, 0.375, 0.1843], ["As", 0.875, 0.125, 0.1843], ["As", 0.625, 0.875, 0.1843], ["As", 0.875, 0.625, 0.1843], ["In", 0.0, 0.25, 0.1475], ["In", 0.25, 0.0, 0.1475], ["In", 0.0, 0.75, 0.1475], ["In", 0.25, 0.5, 0.1475], ["In", 0.5, 0.25, 0.1475], ["In", 0.75, 0.0, 0.1475], ["In", 0.5, 0.75, 0.1475], ["In", 0.75, 0.5, 0.1475], ["As", 0.125, 0.125, 0.1106], ["As", 0.375, 0.375, 0.1106], ["As", 0.125, 0.625, 0.1106], ["As", 0.375, 0.875, 0.1106], ["As", 0.625, 0.125, 0.1106], ["As", 0.875, 0.375, 0.1106], ["As", 0.625, 0.625, 0.1106], ["As", 0.875, 0.875, 0.1106], ["In", 0.9934, 0.0078, 0.0743], ["In", 0.2453, 0.2568, 0.075], ["In", 0.9995, 0.4991, 0.0711], ["In", 0.2497, 0.7481, 0.0751], ["In", 0.506, 0.997, 0.0733], ["In", 0.7486, 0.2542, 0.0713], ["In", 0.5015, 0.4986, 0.0736], ["In", 0.7574, 0.7421, 0.0744], ["As", 0.1222, 0.3657, 0.0342], ["As", 0.3765, 0.1334, 0.0416], ["As", 0.1145, 0.87, 0.0417], ["As", 0.3757, 0.6285, 0.038], ["As", 0.6201, 0.3805, 0.0342], ["As", 0.8762, 0.1266, 0.0334], ["As", 0.6451, 0.877, 0.0392], ["As", 0.8662, 0.6193, 0.0323], ["In", 0.0277, 0.209, 0.9931], ["In", 0.2598, 0.9845, 0.0117], ["In", 0.9675, 0.7822, 0.0024], ["In", 0.2597, 0.4921, 0.0029], ["In", 0.4732, 0.2643, 0.9996], ["In", 0.7588, 0.9943, 0.9946], ["In", 0.5188, 0.7467, 0.0061], ["In", 0.7226, 0.5135, 0.9914], ["O", 0.0076, 0.3375, 0.8999], ["O", 0.9022, 0.8264, 0.8066], ["Nb", 0.909, 0.6924, 0.4311], ["O", 0.7013, 0.7363, 0.9217], ["O", 0.3354, 0.2725, 0.8209], ["Nb", 0.7314, 0.235, 0.9425], ["Nb", 0.3368, 0.4149, 0.8479], ["Nb", 0.4604, 0.9634, 0.961], ["O", 0.6395, 0.1814, 0.9065], ["O", 0.8054, 0.1133, 0.9563], ["O", 0.4291, 0.123, 0.9626], ["Nb", 0.5579, 0.6828, 0.9296], ["Nb", 0.4211, 0.7154, 0.8469], ["Nb", 0.9632, 0.2709, 0.7435], ["Nb", 0.8058, 0.7219, 0.8243], ["O", 0.1071, 0.1754, 0.3859], ["O", 0.0609, 0.9357, 0.9269], ["Y", 0.1514, 0.2724, 0.8161], ["O", 0.8324, 0.547, 0.7417], ["O", 0.8837, 0.1557, 0.4056], ["Nb", 0.4792, 0.2029, 0.8272], ["O", 0.6738, 0.2451, 0.4127], ["O", 0.6695, 0.5578, 0.8871], ["O", 0.3212, 0.4791, 0.8902], ["O", 0.9366, 0.3604, 0.6338], ["O", 0.6736, 0.9203, 0.8307], ["Y", 0.9654, 0.8426, 0.4978], ["Nb", 0.8, 0.4798, 0.7809], ["O", 0.9107, 0.7526, 0.733], ["O", 0.1338, 0.7221, 0.8929], ["Nb", 0.7568, 0.0716, 0.8509], ["O", 0.0887, 0.2639, 0.7657], ["O", 0.0617, 0.1682, 0.939], ["O", 0.5877, 0.668, 0.4586], ["O", 0.8253, 0.7631, 0.4662], ["O", 0.4333, 0.3162, 0.9211], ["O", 0.9035, 0.357, 0.3872], ["Nb", 0.7269, 0.0089, 0.4921], ["Nb", 0.1484, 0.2682, 0.909], ["O", 0.5025, 0.355, 0.8433], ["O", 0.8861, 0.5007, 0.8861], ["Nb", 0.2384, 0.5176, 0.4082], ["O", 0.1297, 0.606, 0.3842], ["Nb", 0.8653, 0.0222, 0.4244], ["O", 0.0084, 0.9126, 0.8633], ["O", 0.8339, 0.2039, 0.8588], ["O", 0.2968, 0.4473, 0.4471], ["O", 0.1414, 0.0815, 0.987], ["Nb", 0.7896, 0.0859, 0.7007], ["O", 0.2813, 0.9565, 0.9572], ["O", 0.9172, 0.9916, 0.6767], ["O", 0.3155, 0.4353, 0.378], ["Nb", 0.0121, 0.9744, 0.8149], ["O", 0.0892, 0.0986, 0.8205], ["Nb", 0.7968, 0.6171, 0.9027], ["O", 0.5085, 0.0783, 0.4191], ["O", 0.5772, 0.8517, 0.4144], ["O", 0.3992, 0.0633, 0.8267], ["O", 0.9895, 0.351, 0.9681], ["O", 0.5592, 0.9536, 0.7696], ["O", 0.9916, 0.957, 0.7689], ["O", 0.2357, 0.1261, 0.9094], ["Nb", 0.1007, 0.8595, 0.4335], ["O", 0.7291, 0.7916, 0.7766], ["O", 0.9086, 0.1388, 0.7294], ["O", 0.2605, 0.5595, 0.9551], ["O", 0.8765, 0.9863, 0.4744], ["O", 0.4986, 0.2698, 0.4602], ["O", 0.6061, 0.9836, 0.9684], ["O", 0.4428, 0.1632, 0.8757], ["O", 0.9965, 0.3445, 0.8335], ["Nb", 0.8752, 0.6283, 0.7004], ["O", 0.7128, 0.9855, 0.6689], ["O", 0.8632, 0.0331, 0.8203], ["O", 0.4206, 0.9108, 0.0027], ["O", 0.6438, 0.1348, 0.4893], ["O", 0.9851, 0.7837, 0.403], ["Nb", 0.8737, 0.3639, 0.6706], ["O", 0.3407, 0.2486, 0.4084], ["Nb", 0.357, 0.4605, 0.935], ["O", 0.8294, 0.7551, 0.6717], ["O", 0.4856, 0.7043, 0.8896], ["O", 0.3218, 0.6399, 0.4084], ["O", 0.4242, 0.0894, 0.7261], ["O", 0.98, 0.3511, 0.7051], ["O", 0.1105, 0.9179, 0.4735], ["Nb", 0.5385, 0.0946, 0.7496], ["O", 0.8105, 0.3219, 0.9098], ["O", 0.661, 0.1317, 0.722], ["O", 0.6557, 0.4905, 0.785], ["O", 0.8549, 0.3362, 0.7693], ["O", 0.0109, 0.247, 0.453], ["O", 0.4565, 0.8809, 0.8585], ["O", 0.7785, 0.4151, 0.8328], ["Nb", 0.8289, 0.8985, 0.6554], ["O", 0.7818, 0.3599, 0.9677], ["O", 0.8412, 0.7228, 0.8675], ["O", 0.2449, 0.9461, 0.8761], ["O", 0.5081, 0.4351, 0.4094], ["Nb", 0.8696, 0.8644, 0.7586], ["O", 0.0241, 0.9885, 0.4165], ["O", 0.8021, 0.2213, 0.6769], ["O", 0.8217, 0.9354, 0.3912], ["O", 0.0943, 0.7292, 0.9719], ["Y", 0.6114, 0.4988, 0.8385], ["O", 0.2291, 0.8486, 0.4114], ["O", 0.2311, 0.4553, 0.8216], ["O", 0.9317, 0.7225, 0.9235], ["O", 0.7602, 0.7151, 0.4103], ["O", 0.8067, 0.5033, 0.677], ["Nb", 0.4092, 0.3525, 0.4321], ["O", 0.5166, 0.2028, 0.782], ["O", 0.036, 0.5251, 0.9346], ["Nb", 0.6005, 0.1647, 0.4423], ["Nb", 0.1601, 0.0384, 0.9407], ["Nb", 0.8606, 0.914, 0.5624], ["Nb", 0.0717, 0.669, 0.9321], ["O", 0.1084, 0.4037, 0.4087], ["Nb", 0.6036, 0.8453, 0.7995], ["Nb", 0.8836, 0.3516, 0.8611], ["O", 0.8495, 0.9056, 0.6098], ["O", 0.6231, 0.1398, 0.8373], ["Y", 0.8876, 0.8997, 0.92], ["O", 0.0077, 0.6, 0.6911], ["O", 0.4344, 0.5596, 0.8389], ["Nb", 0.0185, 0.2767, 0.4125], ["O", 0.7807, 0.9946, 0.8878], ["O", 0.7922, 0.9586, 0.7325], ["O", 0.4687, 0.7691, 0.8054], ["O", 0.4843, 0.7946, 0.952], ["O", 0.4578, 0.0072, 0.9131], ["O", 0.7599, 0.0025, 0.5375], ["Nb", 0.6606, 0.7781, 0.4457], ["O", 0.2116, 0.3042, 0.8684], ["O", 0.6455, 0.8886, 0.4831], ["O", 0.654, 0.6917, 0.8271], ["O", 0.8547, 0.7876, 0.541], ["O", 0.8698, 0.8849, 0.9734], ["O", 0.8166, 0.546, 0.9449], ["O", 0.7187, 0.0447, 0.4411], ["O", 0.4884, 0.5414, 0.9334], ["O", 0.3827, 0.3941, 0.9803], ["O", 0.8647, 0.5951, 0.8071], ["O", 0.9275, 0.5512, 0.4206], ["Nb", 0.1451, 0.8405, 0.8623], ["Nb", 0.4922, 0.1806, 0.9211], ["O", 0.0377, 0.7307, 0.4595], ["Nb", 0.3882, 0.0053, 0.8694], ["O", 0.2192, 0.3519, 0.9368], ["O", 0.2776, 0.7378, 0.8483], ["O", 0.5919, 0.2431, 0.962], ["Nb", 0.9144, 0.4143, 0.9358], ["O", 0.6131, 0.6375, 0.9765], ["O", 0.9877, 0.9518, 0.5448], ["O", 0.1304, 0.8613, 0.8179]]}, "structure_after_r2scan": {"lattice_angstrom": [[12.219, 0.0, 0.0], [0.0, 12.219, 0.0], [0.0, 0.0, 41.432]], "sites_fractional": [["In", 0.0252, 0.0306, 0.3665], ["In", 0.2447, 0.2482, 0.3655], ["In", 0.9841, 0.4977, 0.3739], ["In", 0.2287, 0.733, 0.3729], ["In", 0.5145, 0.9731, 0.3799], ["In", 0.7622, 0.2628, 0.3728], ["In", 0.4728, 0.4914, 0.3644], ["In", 0.7709, 0.7823, 0.3657], ["As", 0.116, 0.3784, 0.3305], ["As", 0.3826, 0.1097, 0.3372], ["As", 0.1289, 0.8771, 0.3337], ["As", 0.3688, 0.6371, 0.3305], ["As", 0.6243, 0.3737, 0.3337], ["As", 0.8701, 0.1276, 0.3315], ["As", 0.622, 0.8811, 0.3314], ["As", 0.8753, 0.6284, 0.333], ["In", 0.9986, 0.2505, 0.2946], ["In", 0.2553, 0.0025, 0.2958], ["In", 0.0015, 0.7512, 0.2956], ["In", 0.247, 0.4976, 0.2951], ["In", 0.4977, 0.2434, 0.2969], ["In", 0.7513, 0.0027, 0.2943], ["In", 0.5011, 0.7516, 0.2942], ["In", 0.7489, 0.5006, 0.2959], ["As", 0.125, 0.125, 0.258], ["As", 0.375, 0.375, 0.258], ["As", 0.125, 0.625, 0.258], ["As", 0.375, 0.875, 0.258], ["As", 0.625, 0.125, 0.258], ["As", 0.875, 0.375, 0.258], ["As", 0.625, 0.625, 0.258], ["As", 0.875, 0.875, 0.258], ["In", 0.0, 0.0, 0.2212], ["In", 0.25, 0.25, 0.2212], ["In", 0.0, 0.5, 0.2212], ["In", 0.25, 0.75, 0.2212], ["In", 0.5, 0.0, 0.2212], ["In", 0.75, 0.25, 0.2212], ["In", 0.5, 0.5, 0.2212], ["In", 0.75, 0.75, 0.2212], ["As", 0.125, 0.375, 0.1843], ["As", 0.375, 0.125, 0.1843], ["As", 0.125, 0.875, 0.1843], ["As", 0.375, 0.625, 0.1843], ["As", 0.625, 0.375, 0.1843], ["As", 0.875, 0.125, 0.1843], ["As", 0.625, 0.875, 0.1843], ["As", 0.875, 0.625, 0.1843], ["In", 0.0, 0.25, 0.1475], ["In", 0.25, 0.0, 0.1475], ["In", 0.0, 0.75, 0.1475], ["In", 0.25, 0.5, 0.1475], ["In", 0.5, 0.25, 0.1475], ["In", 0.75, 0.0, 0.1475], ["In", 0.5, 0.75, 0.1475], ["In", 0.75, 0.5, 0.1475], ["As", 0.125, 0.125, 0.1106], ["As", 0.375, 0.375, 0.1106], ["As", 0.125, 0.625, 0.1106], ["As", 0.375, 0.875, 0.1106], ["As", 0.625, 0.125, 0.1106], ["As", 0.875, 0.375, 0.1106], ["As", 0.625, 0.625, 0.1106], ["As", 0.875, 0.875, 0.1106], ["In", 0.997, 0.0032, 0.0745], ["In", 0.2467, 0.2548, 0.0745], ["In", 0.9974, 0.5009, 0.0716], ["In", 0.2475, 0.7508, 0.0742], ["In", 0.5063, 0.9958, 0.0721], ["In", 0.7502, 0.2509, 0.0719], ["In", 0.4997, 0.4999, 0.0736], ["In", 0.7579, 0.7423, 0.074], ["As", 0.1196, 0.3669, 0.0342], ["As", 0.3723, 0.1293, 0.0393], ["As", 0.1177, 0.8735, 0.0387], ["As", 0.3729, 0.6278, 0.0369], ["As", 0.6183, 0.3759, 0.0355], ["As", 0.8698, 0.1133, 0.0349], ["As", 0.6444, 0.8716, 0.0373], ["As", 0.8681, 0.6201, 0.0319], ["In", 0.026, 0.2013, 0.0002], ["In", 0.2618, 0.9842, 0.0058], ["In", 0.9706, 0.7803, 0.0003], ["In", 0.2551, 0.4933, 0.0021], ["In", 0.4697, 0.2659, 0.9999], ["In", 0.762, 0.9787, 0.9914], ["In", 0.518, 0.7397, 0.0037], ["In", 0.723, 0.5054, 0.994], ["O", 0.0008, 0.3397, 0.8991], ["O", 0.8889, 0.82, 0.8105], ["Nb", 0.8729, 0.6709, 0.4324], ["O", 0.7134, 0.7286, 0.9305], ["O", 0.3371, 0.278, 0.8226], ["Nb", 0.7206, 0.2343, 0.9442], ["Nb", 0.3295, 0.4182, 0.847], ["Nb", 0.4677, 0.9399, 0.9576], ["O", 0.6284, 0.1672, 0.9091], ["O", 0.789, 0.1159, 0.9602], ["O", 0.4419, 0.1089, 0.9626], ["Nb", 0.5722, 0.6592, 0.9282], ["Nb", 0.4309, 0.7113, 0.8482], ["Nb", 0.949, 0.2773, 0.7481], ["Nb", 0.7737, 0.7521, 0.8342], ["O", 0.1034, 0.1676, 0.3878], ["O", 0.0966, 0.9042, 0.918], ["Y", 0.1483, 0.2574, 0.817], ["O", 0.8044, 0.5581, 0.7467], ["O", 0.8812, 0.1459, 0.4068], ["Nb", 0.4859, 0.2091, 0.8301], ["O", 0.6793, 0.253, 0.4173], ["O", 0.6629, 0.5669, 0.8967], ["O", 0.3014, 0.472, 0.8897], ["O", 0.9162, 0.3688, 0.6377], ["O", 0.6937, 0.9004, 0.8363], ["Y", 0.9297, 0.8106, 0.4999], ["Nb", 0.7797, 0.4944, 0.7871], ["O", 0.8839, 0.7541, 0.7363], ["O", 0.1398, 0.7035, 0.895], ["Nb", 0.7572, 0.0608, 0.8538], ["O", 0.0794, 0.2623, 0.7675], ["O", 0.0569, 0.1288, 0.9174], ["O", 0.5464, 0.663, 0.4546], ["O", 0.7866, 0.7308, 0.468], ["O", 0.422, 0.3123, 0.9192], ["O", 0.903, 0.3456, 0.3853], ["Nb", 0.7051, 0.9967, 0.4919], ["Nb", 0.1408, 0.2616, 0.9083], ["O", 0.5092, 0.3522, 0.8476], ["O", 0.8764, 0.4995, 0.8895], ["Nb", 0.2305, 0.5112, 0.4094], ["O", 0.1185, 0.6024, 0.387], ["Nb", 0.8523, 0.0133, 0.4252], ["O", 0.0011, 0.9009, 0.8657], ["O", 0.8186, 0.2028, 0.8601], ["O", 0.291, 0.4435, 0.448], ["O", 0.1302, 0.0805, 0.9789], ["Nb", 0.7759, 0.0835, 0.7043], ["O", 0.289, 0.9509, 0.9547], ["O", 0.8959, 0.9889, 0.6797], ["O", 0.3082, 0.4261, 0.3798], ["Nb", 0.0145, 0.9578, 0.8178], ["O", 0.0918, 0.0839, 0.8211], ["Nb", 0.8186, 0.6219, 0.9116], ["O", 0.5124, 0.0898, 0.416], ["O", 0.552, 0.8538, 0.414], ["O", 0.3931, 0.07, 0.8256], ["O", 0.9935, 0.2982, 0.9608], ["O", 0.5441, 0.9686, 0.7772], ["O", 0.983, 0.9414, 0.7722], ["O", 0.2621, 0.143, 0.9187], ["Nb", 0.0688, 0.8347, 0.4353], ["O", 0.7024, 0.8013, 0.7818], ["O", 0.8832, 0.1479, 0.7348], ["O", 0.2455, 0.5619, 0.9525], ["O", 0.8526, 0.9556, 0.4741], ["O", 0.4882, 0.2697, 0.4611], ["O", 0.6122, 0.9629, 0.9652], ["O", 0.435, 0.1567, 0.8757], ["O", 0.9908, 0.3297, 0.8346], ["Nb", 0.8483, 0.6267, 0.7045], ["O", 0.6916, 0.9784, 0.6731], ["O", 0.8685, 0.0286, 0.8248], ["O", 0.4221, 0.9032, 0.0001], ["O", 0.6223, 0.1234, 0.4903], ["O", 0.9469, 0.771, 0.4052], ["Nb", 0.8554, 0.3627, 0.6746], ["O", 0.3297, 0.2382, 0.41], ["Nb", 0.3499, 0.4429, 0.933], ["O", 0.8054, 0.7523, 0.6749], ["O", 0.4908, 0.7097, 0.8903], ["O", 0.3181, 0.6305, 0.4069], ["O", 0.4042, 0.1004, 0.7332], ["O", 0.9635, 0.3504, 0.7084], ["O", 0.0757, 0.8875, 0.4759], ["Nb", 0.5257, 0.1033, 0.7533], ["O", 0.8023, 0.3167, 0.9115], ["O", 0.6409, 0.1284, 0.7227], ["O", 0.6361, 0.4897, 0.7919], ["O", 0.8527, 0.3558, 0.7741], ["O", 0.9976, 0.2444, 0.4539], ["O", 0.4824, 0.8848, 0.8486], ["O", 0.7734, 0.4166, 0.8366], ["Nb", 0.8057, 0.8949, 0.6581], ["O", 0.788, 0.3498, 0.971], ["O", 0.826, 0.7438, 0.8756], ["O", 0.2538, 0.9586, 0.8779], ["O", 0.5028, 0.4229, 0.4089], ["Nb", 0.8498, 0.862, 0.7637], ["O", 0.009, 0.9717, 0.4172], ["O", 0.7892, 0.2166, 0.6796], ["O", 0.8004, 0.9341, 0.3917], ["O", 0.0989, 0.7184, 0.972], ["Y", 0.6135, 0.5043, 0.8471], ["O", 0.2008, 0.8225, 0.416], ["O", 0.2191, 0.4537, 0.8226], ["O", 0.9474, 0.7016, 0.9247], ["O", 0.7299, 0.7064, 0.4093], ["O", 0.7822, 0.4981, 0.6826], ["Nb", 0.3995, 0.3462, 0.4318], ["O", 0.5205, 0.2156, 0.7848], ["O", 0.0309, 0.5084, 0.9415], ["Nb", 0.5952, 0.1694, 0.4436], ["Nb", 0.1697, 0.0334, 0.9353], ["Nb", 0.8311, 0.8968, 0.5641], ["Nb", 0.1089, 0.6359, 0.9362], ["O", 0.0996, 0.4004, 0.4102], ["Nb", 0.5767, 0.8531, 0.805], ["Nb", 0.8799, 0.3448, 0.8627], ["O", 0.8211, 0.8976, 0.6122], ["O", 0.6153, 0.1201, 0.8392], ["Y", 0.9095, 0.8812, 0.9145], ["O", 0.9807, 0.5961, 0.6963], ["O", 0.4284, 0.5541, 0.8407], ["Nb", 0.0124, 0.2703, 0.4134], ["O", 0.7901, 0.9929, 0.8913], ["O", 0.7783, 0.9644, 0.7379], ["O", 0.459, 0.7574, 0.8021], ["O", 0.4893, 0.7798, 0.9504], ["O", 0.4612, 0.9973, 0.9104], ["O", 0.7389, 0.987, 0.5373], ["Nb", 0.629, 0.7692, 0.4443], ["O", 0.2008, 0.2892, 0.8683], ["O", 0.6211, 0.88, 0.4819], ["O", 0.6214, 0.6978, 0.8364], ["O", 0.8148, 0.769, 0.5438], ["O", 0.8866, 0.886, 0.9696], ["O", 0.8214, 0.5351, 0.9505], ["O", 0.7108, 0.0479, 0.4431], ["O", 0.473, 0.5329, 0.931], ["O", 0.3731, 0.3931, 0.9797], ["O", 0.815, 0.613, 0.8154], ["O", 0.8963, 0.5336, 0.4189], ["Nb", 0.1488, 0.8404, 0.8718], ["Nb", 0.4812, 0.1709, 0.9221], ["O", 0.0005, 0.7037, 0.4603], ["Nb", 0.3981, 0.0004, 0.8657], ["O", 0.2058, 0.3512, 0.9375], ["O", 0.2937, 0.7542, 0.8557], ["O", 0.579, 0.2624, 0.9606], ["Nb", 0.9125, 0.3979, 0.9384], ["O", 0.6033, 0.616, 0.9757], ["O", 0.9599, 0.923, 0.5459], ["O", 0.1339, 0.8539, 0.8261]]}, "definitions": "The barrier for holes is the channel's valence edge less the insulator's, and that for electrons is the insulator's conduction edge less the channel's. By our own rule, the glass's valence edge passes over one filled level for every 20 anions, which in oxides usually puts it 0.2 to 0.7 eV under the highest, and with nitrogen can put it further. Its conduction edge passes over up to as many empty levels that are spread over fewer than ten atoms.", "run_times": ["r²SCAN and HSE06 on the channel's crystal in our DFT code (8 atoms): 52 s on 16 vCPUs (AMD EPYC).", "melt, quench and vibrations of the glass with PET-MAD, 6 runs (102 atoms): 856 to 2,174 s each on 4 vCPUs (AMD EPYC, Intel Xeon).", "r²SCAN relaxation of the glass in our DFT code, 6 runs (102 atoms): 284 to 1,594 s each on 16 vCPUs (Intel Xeon).", "levels of the glass in our DFT code, once with HSE06 and twice with dielectric-dependent PBE0, 6 runs (102 atoms): 407 to 1,125 s each on 16 vCPUs (AMD EPYC, Intel Xeon).", "melt and quench of the insulator on the channel with PET-MAD, 10 runs (243 atoms): 661 to 1,520 s each on 16 vCPUs (AMD EPYC, Intel Xeon).", "r²SCAN relaxation of the stack in our DFT code, 10 runs (243 atoms): 390 to 899 s each on 16 vCPUs (AMD EPYC, Intel Xeon)."]}